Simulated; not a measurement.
{"formula": "Mg", "space_group": "P6_3/mmc", "property": "electric field gradients and quadrupole couplings", "method": {"name": "r²SCAN", "program": "dft", "known_error": "In our tests on 74 crystals, 83 quadrupole couplings of various elements lay typically 10% from the measured ones, and within 25% four times in five, though small ones can be far off."}, "notes": ["The gradients are for atoms at rest. Vzz is the tensor's principal value of largest size. A coupling is the size of eQVzz/h, for the isotope's tabulated quadrupole moment Q (Stone, IAEA, INDC(NDS)-0833, 2021). A site's number counts its element's sites in the structure's order."], "caution": "Some of these results are doubtful; see the notes after them.", "structure": {"cell": {"a": 3.176, "c": 15.579}, "sites": [["Mg", "2b", 0, 0, 0.25], ["Mg", "4f", "1/3", "2/3", 0.0838]], "relaxed_in": "r²SCAN", "starting_structure": "a calculated one from the Alexandria database"}, "values": {"sites": {"Mg1": {"Vzz_1e21_V_per_m2": 0.05, "asymmetry": 0.05, "Vzz_axis": "along c", "isotope": "25Mg", "quadrupole_coupling_size_MHz": 0.249, "highest_NQR_line_MHz": 0.075}, "Mg2": {"Vzz_1e21_V_per_m2": 0.03}}}, "ground_state": {"method": "r²SCAN", "program": "dft", "energy_above_hull_meV_per_atom": 14, "magnetic_order": "none"}, "notes_on_the_results": {"notes": ["At Mg1, a coarser mesh of k-points changes the gradient by 49%.", "At Mg2, a coarser mesh of k-points changes the gradient by 49%.", "At Mg2 the asymmetry comes out as 0.10, with Vzz along c, and 25Mg's coupling and highest NQR line as 0.134 and 0.04 MHz. Only Vzz is given as a value, and it shows only that the gradient is near zero, since in a metal so small a one may be mostly the k-mesh's noise.", "The remaining notes are on the crystal's structure and ground state.", "The crystal's relaxation began in space group Cmcm with 6 atoms in the primitive cell, and ended within 0.03 Å of the higher symmetry of space group P6_3/mmc.", "The crystal lies 14 meV per atom above another structure of this formula, a measured one (COD 9012001) in space group P6_3/mmc too but with its atoms arranged differently."]}, "run_times": {"this_property": ["r²SCAN single point with electric field gradients, 2 runs (6 atoms): 6 s (1,600 k-points) and 15 s (3,380 k-points) on 16 vCPUs (Intel Xeon)."]}}